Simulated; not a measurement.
{"formula": "Sc2HfVO6", "space_group": "R3", "property": "piezoelectric response", "method": {"name": "r²SCAN+U (U = 1 eV on V), from the Berry phases and stresses of strained cells, the Born charges and the vibrations at Γ, at 0 K, with those charges from Berry phases, and with the electronic permittivity in HSE06, in its magnetic order and averaged over that order's domains", "program": "dft", "known_error": "In our tests of r²SCAN on three crystals like wurtzite, d₃₃ was 2 to 20% from the measured one, and a soft crystal's coefficients, or those whose electrons' and atoms' parts largely cancel, can be much further off; none of those tests was on a magnet."}, "notes": ["Perturbation theory here doesn't take r²SCAN with spin, so the electronic permittivity, on which k² and g rest in part, is HSE06's. In our tests HSE06's electronic permittivity was 5% below the measured one in MnO, and 7 to 25% below PBEsol+U's in four oxides.", "The coefficients are the independent ones of one structural domain, in Voigt's notation, with x along a and y in the plane of a and b. e is for a held strain, and d for a free crystal. Both change sign in the inverted crystal.", "The values leave out spin–orbit coupling.", "The remaining notes are on the crystal's structure and ground state.", "In our tests on oxides, the gap in r²SCAN with a U missed measured ones by 0.5 eV on average, and was about as often too wide as too narrow.", "r²SCAN+U can choose the wrong magnetic order, or give one to a crystal that really has none."], "caution": "Some of these results are doubtful; see the notes after them.", "values": {"largest_longitudinal_e_C_per_m2": 0.28, "largest_longitudinal_d_pC_per_N": 1.7, "largest_shear_d_pC_per_N": 3.1, "size_of_hydrostatic_d_pC_per_N": 0.1, "largest_longitudinal_g_mV_m_per_N": 12.3, "largest_thickness_coupling_k2_percent": 0.2, "largest_shear_thickness_coupling_k2_percent": 0.4, "largest_clamped_film_e31f_C_per_m2": 0.4, "largest_harvesting_figure_GPa": 1.2, "e_C_per_m2": {"e11": 0.17, "e14": 0.16, "e15": -0.18, "e22": -0.07, "e31": -0.09, "e33": 0.14}, "d_pC_per_N": {"d11": 1.1, "d14": 1.8, "d15": -2.0, "d22": -0.4, "d31": -0.5, "d33": 1.0}, "elastic_constants_GPa": {"C11": 303, "C12": 155, "C13": 122, "C33": 252, "C44": 87.0, "C14": 0.9, "C15": -2.6}}, "structure": {"cell": {"a": 5.333, "c": 14.326}, "sites": [["Sc", "3a", 0, 0, 0], ["Sc", "3a", 0, 0, 0.4956], ["Hf", "3a", 0, 0, 0.2076], ["V", "3a", 0, 0, 0.7025], ["O", "9b", 0.0061, 0.7091, 0.1052], ["O", "9b", 0.0312, 0.3581, 0.2695]], "relaxed_in": "r²SCAN+U (U = 1 eV on V)", "starting_structure": "a calculated one from the Alexandria database"}, "ground_state": {"method": "r²SCAN+U", "program": "dft", "energy_above_hull_meV_per_atom": 47, "magnetic_order": "antiferromagnetic"}, "notes_on_the_results": {"notes": ["The longitudinal e is largest in size along (x, y, z) = (0.36, 0.85, 0.38), at −0.28 C/m². Of that, +0.08 comes from the electrons with the atoms held, and −0.36 from the atoms' shifts, to which the vibration at 338 cm⁻¹ (74% O, 13% V and 12% Sc, by kinetic energy) gives −0.33.", "A plate's most nearly longitudinal thickness vibration has a coupling k² of up to 0.2%, with the plate's normal along (x, y, z) = (0.35, 0.85, 0.39). Along it, the static permittivity with the cell held is 15.3, and the stiffness against stretching is 302 GPa. A shear thickness vibration's k² is up to 0.4%, with the normal along (x, y, z) = (0.00, −1.00, 0.02). Its motion is along (x, y, z) = (0.20, 0.02, 0.98), with an e of 0.21 C/m² in size and a stiffness at zero field of 87.4 GPa. The static permittivity along that normal is 15.3.", "In a film that its substrate holds in the plane, the transverse coefficient e₃₁,f, which is the charge on its faces for a stretch in the plane, is up to 0.40 C/m² in size, with the film's normal along (x, y, z) = (−0.94, 0.00, 0.35). With that normal, e₃₁,f is +0.40 C/m² for a stretch along (x, y, z) = (−0.24, 0.73, −0.64), against +0.08 for one across that. Of the +0.40, −0.01 comes from the electrons with the atoms held, and +0.41 from the atoms' shifts, to which the vibration at 338 cm⁻¹ (74% O, 13% V and 12% Sc, by kinetic energy) gives +0.53. The harvesting figure e₃₁,f²/ε is up to 1.2 GPa, with the normal along (x, y, z) = (−0.93, 0.00, 0.36), where the film's relative permittivity is 15.3.", "In size, the largest longitudinal d is 1.7 pC/N, along (x, y, z) = (0.36, 0.86, 0.35). The largest voltage coefficient g of a plate with electrodes on its faces, which is d over the free crystal's permittivity, both along its normal, is 12.3 mV m/N, along (x, y, z) = (0.36, 0.86, 0.36). The largest shear coefficient of any cut is 3.1 pC/N in size, with the field along (x, y, z) = (−0.15, 0.98, 0.11), and the shear in a plane that contains the field. The hydrostatic coefficient, which is the polarisation that an equal pressure on all sides gives, is 0.1 pC/N in size. For a field along the polar axis, in whichever sense gives the larger result, the least of the three principal strain coefficients is −0.5 pC/N. That is no further from zero than its error of 0.8 pC/N, so its sign isn't settled.", "For comparison, the crystal was relaxed again and calculated wholly in PBEsol, with a U of 2.4 eV on V. Its volume there is 1.4% smaller. Its gap on the k-mesh is then 1.82 eV. That gives a largest longitudinal e of 0.31 C/m² and d of 2.0 pC/N. That relaxation, and any run in PBEsol with phonons or Berry phases, count in this record's times, but not in its values."]}, "run_times": {"this_property": ["r²SCAN+U finite-difference Γ-point phonons with their ground state (20 atoms, 64 k-points, spin-polarised): 49 min on 16 vCPUs (Intel Xeon).", "r²SCAN+U single point with Berry-phase polarisation, 74 runs (20 atoms, spin-polarised): from 36 s to 4.4 min (both of those: 120 k-points) on 16 vCPUs, summing to 74 min.", "HSE06 single point (20 atoms, 18 k-points, spin-polarised): 1.9 min on 16 vCPUs (Intel Xeon).", "HSE06 DFPT permittivity and Born charges with their ground state (20 atoms, 18 k-points, further k-points of its own for the field's response, spin-polarised): 8.8 min on 16 vCPUs (Intel Xeon).", "PBEsol+U single point (20 atoms, 36 k-points, spin-polarised): 51 s on 4 vCPUs (Intel Xeon).", "PBEsol+U single point (20 atoms, 168 k-points, spin-polarised): 20 s on 16 vCPUs (Intel Xeon).", "PBEsol+U relaxation (20 atoms, 36 k-points, spin-polarised, 6 steps): 20 s on 16 vCPUs (Intel Xeon).", "PBEsol+U single point with band energies, 3 runs (20 atoms, 168 k-points, spin-polarised): from 22 s (bands at 15 k-points) to 73 s (bands at 67 k-points) on 16 vCPUs (Intel Xeon), summing to 2.8 min.", "PBEsol+U DFPT Γ-point phonons, permittivity and Born charges with their ground state (20 atoms, 64 k-points, further k-points of its own for the field's response, spin-polarised): 3.4 min on 16 vCPUs (Intel Xeon).", "PBEsol+U single point with Berry-phase polarisation, 13 runs (20 atoms, 210 k-points, spin-polarised): 32 to 70 s each on 16 vCPUs (Intel Xeon), summing to 9.9 min.", "Together these used 40 vCPU-hours."]}}